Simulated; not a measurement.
{"formula": "Fe2TiO4", "space_group": "Imma", "property": "relaxed structure and ground state", "method": {"name": "revPBE", "program": "dft", "in_general": "The crystal is relaxed with density functional theory in a plane-wave PAW code, using revPBE, a GGA functional, with spin. DFT starts from a learned potential's guess (PET-MAD or PET-OMat) where that lies near the starting structure, and from the starting structure too where the guess goes far. A few collinear magnetic orders are tried wherever a moment survives, and the relaxation keeps the starting symmetry unless such an order lowers it. All this is at 0 K, for perfectly ordered crystals, without zero-point energy, spin–orbit coupling, a Hubbard U or long-range dispersion forces.", "caveats": ["The ground state's runs didn't search the filling of the open d or f shell, so a state of lower energy, perhaps with a gap, may have been missed.", "The real crystal is a cubic inverse spinel, with Ti and Fe mixed on the octahedral sites. This is an ordered model of it, in Imma, whose a and b axes lie at 45° to the cube's."]}, "structure": {"cell": {"a": 5.919, "b": 6.055, "c": 8.664}, "sites": [["Fe", "4c", 0.25, 0.25, 0.25], ["Fe", "4e", 0, 0.25, 0.6358], ["Ti", "4a", 0, 0, 0], ["O", "8h", 0, 0.008, 0.2319], ["O", "8i", 0.2319, 0.25, 0.003]], "relaxed_in": "revPBE", "starting_structure": "a guess, made by putting its elements into the structure of NiFe2O4 from the Materials Project", "before_relaxation": {"space_group": "Imma", "cell": {"a": 6.054, "b": 6.057, "c": 8.507}, "sites": [["Fe", "4c", 0.25, 0.25, 0.25], ["Fe", "4e", 0, 0.25, 0.6225], ["Ti", "4a", 0, 0, 0], ["O", "8h", 0, 0.0135, 0.2477], ["O", "8i", 0.2404, 0.25, 0.0084]]}}, "values": {"volume_Å3_per_atom": 11.09, "density_g_per_cm3": 4.78, "formation_energy_eV_per_atom": -1.697, "band_gap_eV": 0.0, "magnetic_order": "ferrimagnetic", "net_spin_moment_μB_per_formula_unit": 0.04, "largest_atomic_spin_moment_μB": 3.29}, "notes_on_the_results": {"notes": ["Relaxed Fe₂TiO₄: space group Imma, 14 atoms in the primitive cell, 11.09 Å³ per atom, 4.78 g/cm³", "Neighbours: Fe1 has 6 O (4 at 2.09 and 2 at 2.14 Å) [FeO₆ octahedron, angles 84 to 96°]. Fe2 has 4 O (2 at 1.94 and 2 at 1.99 Å) [FeO₄ tetrahedron]. Ti has 6 O (2 at 2.01 and 4 at 2.04 Å) [TiO₆ octahedron, angles 84 to 96°]. O1 has 3 Fe (1 at 1.94 and 2 at 2.09 Å) and 1 Ti at 2.01 Å. O2 has 2 Fe at 1.99 and 2.14 Å and 2 Ti at 2.04 Å. The shortest Fe–Fe distance is 2.96 Å, Ti–Ti 3.03 Å and Fe–Ti 3.03 Å.", "DFT ends in this structure both from the starting structure and from a learned potential's guess.", "Formation energy: −1.697 eV per atom, from ferromagnetic bcc Fe (space group Im-3m), hcp Ti (space group P6_3/mmc) and O₂ molecules.", "Magnetism: ferrimagnetic, with a net moment of 0.04 μB per formula unit (μ₀M = 0.006 T). Spins are parallel out to 2.96 Å, and opposed in all of the Fe1–Fe2 pairs at 3.51 Å and in none of the Fe2–Fe2 pairs at 3.56 Å. The moments within atomic spheres, whose radii are about 0.4 of each atom's shortest bond and so grow with it, are Fe1 −3.29, Fe2 3.17, Ti −0.05 μB.", "This is the lowest state found from 14 collinear starts. On the structure relaxed from parallel spins, rougher runs with fewer k-points give the states these energies in meV per Fe, by the share of pairs that are opposed: this order (none of Fe1–Fe1 at 3.00 Å, all of Fe1–Fe2 at 3.52 Å and all at 3.65 Å), −36; none of Fe1–Fe1 at 3.00 Å, half of Fe1–Fe2 at 3.52 Å and all at 3.65 Å, −19.9; none of Fe1–Fe1 at 3.00 Å, all of Fe1–Fe2 at 3.52 Å and none at 3.65 Å, −19.6; all of Fe1–Fe1 at 3.00 Å, half of Fe1–Fe2 at 3.52 Å and half at 3.65 Å, −2.0; parallel, 0. With each relaxed and with the full k-points, this state lies 52 meV per Fe below parallel spins. The list leaves out further states, from −16.5 up.", "Band gap (revPBE): none, so it is a metal. The density of states at the Fermi level, averaged over about 0.1 eV, is 1.00 per eV per atom. Its spin polarisation is 17%, in favour of the minority spin."]}, "run_times": {"this_calculation": ["The learned potential PET-OMat, first guess at the structure, which DFT may not use (14 atoms): 14 s on 4 vCPUs (AMD EPYC).", "revPBE single point, 12 runs: from 5 s (14 atoms, 5×5×5 k-mesh, light settings) to 3.2 min (28 atoms, 64 k-points, spin-polarised, light settings) on 4 vCPUs (Intel Xeon), summing to 12 min.", "revPBE single point, 7 runs (spin-polarised): from 25 s (28 atoms, 64 k-points, light settings) to 97 s (14 atoms, 576 k-points) on 16 vCPUs (Intel Xeon), summing to 6.7 min.", "revPBE relaxation, 3 runs (14 atoms, spin-polarised): from 48 s (245 k-points, 7 steps) to 73 s (5×5×5 k-mesh, 6 steps) on 16 vCPUs (Intel Xeon), summing to 2.8 min.", "revPBE single point with band energies (14 atoms, 576 k-points, bands at 244 k-points, spin-polarised): 2.2 min on 16 vCPUs (Intel Xeon).", "Together these used 4.0 vCPU-hours."]}}